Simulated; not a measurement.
{"formula": "Fe7SnN2", "space_group": "P4/mmm", "property": "plasma frequency and Fermi velocity", "method": {"name": "r²SCAN", "program": "The DFT code and BoltzTraP2 26.3.1", "known_error": "In our tests on 28 metals, its plasma frequencies missed the measured ones by 13% in the median and were mostly too high, most of all in the magnets Fe and FeSn, at 1.7 and 2.6 times the measured."}, "notes": ["BoltzTraP2 interpolated the bands from 1092 irreducible k-points. The sums over the Fermi surface are at 300 K, without spin–orbit coupling. The plasma frequency is Drude's, unscreened. All electrons are taken to have one mean free path λ, which isn't calculated. Correlations that make electrons heavier are left out.", "These are the figures of the magnetic order that is given, and can change much with that order.", "The remaining notes are on the crystal's structure and ground state.", "The search of magnetic orders also led to another form, with space group P4/mmm and 11.73 Å³ per atom, which is 5 meV per atom lower.", "r²SCAN can give a metal moments that are too large, or that the real one lacks, and can choose the wrong order."], "values": {"plasma_frequency_eV": 2.33, "rms_fermi_velocity_1e5_m_per_s": 2.3, "resistivity_times_mean_free_path_1e-16_ohm_m2": 23.3, "lowest_plasma_frequency_eV": 1.77, "highest_plasma_frequency_eV": 2.56, "resistivity_times_mean_free_path_along_best_axis_1e-16_ohm_m2": 19.6, "resistivity_times_mean_free_path_along_worst_axis_1e-16_ohm_m2": 37.4, "spin_polarisation_of_current_percent": -20}, "structure": {"cell": {"a": 3.87, "c": 7.703}, "sites": [["Fe", "1a", 0, 0, 0], ["Fe", "1b", 0, 0, 0.5], ["Fe", "1c", 0.5, 0.5, 0], ["Fe", "4i", 0, 0.5, 0.2364], ["Sn", "1d", 0.5, 0.5, 0.5], ["N", "2g", 0, 0, 0.2478]], "relaxed_in": "r²SCAN", "starting_structure": "a calculated one, made by putting other elements into a structure from the Materials Project or the Crystallography Open Database and relaxing it with the learned potential PET-OMat"}, "ground_state": {"method": "r²SCAN", "program": "dft", "energy_above_hull_meV_per_atom": 94, "magnetic_order": "ferromagnetic"}, "notes_on_the_results": {"notes": ["The plasma frequency is 2.56 eV in the ab plane and 1.77 along c, with a root mean square of 2.33.", "The resistivity times λ is 19.6 × 10⁻¹⁶ Ω m² in the ab plane and 37.4 along c, with a harmonic mean of 23.3.", "The mean plasma frequency is 1.47 eV for the majority spin and 1.81 eV for the minority spin, which add in squares. In these sums the two spins have 0.06 and 0.39 states per eV and atom, with root-mean-square velocities of 3.89 and 1.92 × 10⁵ m/s. With one relaxation time, the current's spin polarisation is 20%, in favour of the minority spin."]}, "run_times": {"this_property": ["r²SCAN single point with band energies, 9 runs (10 atoms, 810 k-points, spin-polarised): from 11 s (bands at 72 k-points) to 29 s (bands at 320 k-points) on 16 vCPUs (AMD EPYC), summing to 3.1 min.", "BoltzTraP2, band interpolation and Boltzmann transport, 4 runs (10 atoms): from 12 s (16 bands, 72 irreducible k-points) to 16 s (17 bands, 1,092 irreducible k-points) on 4 vCPUs (Intel Xeon), summing to 55 s.", "Together these used 54 vCPU-minutes."]}}